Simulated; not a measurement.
{"formula": "Rb2CdPH", "space_group": "P2_1/m", "property": "refractive index and optical absorption", "method": {"name": "r²SCAN+rVV10 by independent particles, moved to HSE06's gap, without excitons, local fields, phonons or spin–orbit coupling", "program": "dft", "known_error": "In our tests on 54 crystals with direct gaps over 1.2 eV, it missed the refractive index measured below the gap by 3% on average, while Abbe numbers were about a quarter too high, and absorption near the edge was often only half the measured."}, "notes": ["The onsets share the error of HSE06's gap. In our tests on 150 semiconductors to which it gave 1 to 4 eV, HSE06 missed the measured gap by 0.3 eV on average, and was up to about 1 eV too narrow in ionic ones.", "Coordinates of k are in the reciprocal axes of the conventional cell.", "The remaining notes are on the crystal's structure and ground state.", "The gap in r²SCAN+rVV10 is typically 20 to 30% too narrow, by our tests."], "structure": {"cell": {"a": 7.311, "b": 4.353, "c": 9.49, "beta": 108.99}, "sites": [["Rb", "2e", 0.1644, 0.25, 0.4003], ["Rb", "2e", 0.2268, 0.25, 0.9521], ["Cd", "2e", 0.5376, 0.25, 0.7396], ["P", "2e", 0.6444, 0.25, 0.2938], ["H", "2e", 0.811, 0.25, 0.8224]], "relaxed_in": "r²SCAN+rVV10", "starting_structure": "a calculated one from the Alexandria database"}, "values": {"refractive_index_at_long_wavelengths": 2.29, "electronic_permittivity": 5.24, "refractive_index_at_589_nm": 2.63, "refractive_index_at_589_nm_by_polarisation": {"nearly perpendicular to the ab plane": 2.38, "at 4° from a": 2.48, "along b": 3.0}, "birefringence_at_long_wavelengths": 0.38, "birefringence_at_589_nm": 0.618, "abbe_number": null, "onset_of_direct_absorption_at_1_per_μm_eV": 2.53, "onset_above_band_gap_eV": 0.2, "onset_of_direct_absorption_at_10_per_μm_eV": 2.69, "direct_absorption_at_589_nm_per_μm": 0, "efficiency_of_an_ideal_solar_cell_0.5_μm_thick_by_direct_absorption_percent": 10.9}, "ground_state": {"method": "r²SCAN+rVV10", "program": "dft", "energy_above_hull_meV_per_atom": 36, "magnetic_order": "none"}, "notes_on_the_results": {"notes": ["Every transition is moved up by 0.40 eV, which makes the least direct gap 2.43 eV, as in HSE06. The band gap in HSE06 is 2.33 eV, and without phonons nothing is absorbed between the two.", "The transition across r²SCAN+rVV10's least direct gap, at a point near k = (0.32, 0, −0.3), is forbidden or nearly so: its Kane energy 2|p|²/m is under 0.01 eV. The first transition at that point whose mean Kane energy is 1 eV or more lies 0.07 eV higher.", "Some polarisation reaches 1 per μm at 2.51 eV, and at 2.69 eV all of them do, a spread of 0.19 eV. The first polarisation lies along b and the last nearly perpendicular to the bc plane, 90° apart.", "Up to 9 eV, the mean ε₂, smoothed by 0.1 eV, has peaks of 9.1 at 3.3 eV and 4.0 at 7.0 eV.", "The mean index rises by 0.5641 from 656 to 486 nm, for an Abbe number of 2.9, which doesn't count, since the crystal absorbs at or near those wavelengths.", "Sunlight (AM1.5G) offers 8.5 mA/cm² above the band gap of 2.33 eV, of which a film 500 nm thick on a mirror, with no reflection at its front, absorbs 5.9 by direct transitions. With only the radiative loss of a perfect absorber with that gap, a film's efficiency would be 10.9%."]}, "run_times": {"this_property": ["HSE06 single point with band energies (10 atoms, 36 k-points, bands at 10 k-points): 35 s on 16 vCPUs (AMD EPYC).", "r²SCAN+rVV10 single point with independent-particle optics (10 atoms, 60 k-points, 30-point k-mesh for the optics, 95 bands, k·p interpolation between the k-points): 70 s on 4 vCPUs (Intel Xeon).", "r²SCAN+rVV10 single point with independent-particle optics (10 atoms, 60 k-points, 1 k-point for the optics, 19 empty bands): 39 s on 4 vCPUs (Intel Xeon).", "Together these used 17 vCPU-minutes."]}}